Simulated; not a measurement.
{"formula": "Hf3Fe8In", "space_group": "R3m", "property": "electric field gradients and quadrupole couplings", "method": {"name": "r²SCAN", "program": "dft", "known_error": "In our tests on 74 crystals, none a known magnet or with a U, 83 quadrupole couplings lay typically 10% from the measured ones, but small ones can be far off, and in four salts with nearly degenerate d orbitals Fe's Mössbauer splittings were mostly 1.6 to 3 times too large."}, "notes": ["The gradients are for atoms at rest. Vzz is the tensor's principal value of largest size. A coupling is the size of eQVzz/h, for the isotope's tabulated quadrupole moment Q (Stone, IAEA, INDC(NDS)-0833, 2021). A site's number counts its element's sites in the structure's order.", "Spin–orbit coupling is left out, which can move the gradients at and beside Hf and In. In our tests it moved some heavy elements' by next to nothing, and Bi's in Bi₂Se₃ by over half.", "The gradients are those of the magnetic state, whose order, uneven filling of the orbitals or slight distortion can give a site a gradient or an asymmetry that the structure's symmetry forbids. Where it makes a site's atoms differ, the largest is given. An NQR line leaves out the hyperfine field of that order, which would split it.", "The remaining notes are on the crystal's structure and ground state.", "r²SCAN puts the magnetic metals Cr, Fe and Co too low in energy beside many of their compounds, so one that has been made can seem unstable, most of all where that element is among its competing phases.", "r²SCAN can give a metal moments that are too large, or that the real one lacks, and can choose the wrong order."], "caution": "Some of these results are doubtful; see the notes after them.", "values": {"sites": {"Hf1": {"Vzz_1e21_V_per_m2": -2.7, "asymmetry": 0.0, "isotope": "177Hf", "quadrupole_coupling_size_MHz": 220, "highest_NQR_line_MHz": 47.1}, "Hf2": {"Vzz_1e21_V_per_m2": -1.63, "asymmetry": 0.0, "isotope": "177Hf", "quadrupole_coupling_size_MHz": 133, "highest_NQR_line_MHz": 28.5}, "Hf3": {"Vzz_1e21_V_per_m2": 4.56, "asymmetry": 0.0, "isotope": "177Hf", "quadrupole_coupling_size_MHz": 372, "highest_NQR_line_MHz": 79.7}, "Fe1": {"Vzz_1e21_V_per_m2": -7.28, "asymmetry": 0.0}, "Fe2": {"Vzz_1e21_V_per_m2": -5.88, "asymmetry": 0.0}, "Fe3": {"Vzz_1e21_V_per_m2": -6.16, "asymmetry": 0.27}, "Fe4": {"Vzz_1e21_V_per_m2": -6.69, "asymmetry": 0.38}, "In": {"Vzz_1e21_V_per_m2": 0.59, "asymmetry": 0.0, "Vzz_axis": "along c (towards a neighbouring Hf)", "isotope": "115In", "quadrupole_coupling_size_MHz": 10.9, "highest_NQR_line_MHz": 1.82}}}, "structure": {"cell": {"a": 4.965, "c": 24.339}, "sites": [["Hf", "3a", 0, 0, 0], ["Hf", "3a", 0, 0, 0.1259], ["Hf", "3a", 0, 0, 0.5025], ["Fe", "3a", 0, 0, 0.3136], ["Fe", "3a", 0, 0, 0.8132], ["Fe", "9b", 0.1656, 0.8344, 0.3975], ["Fe", "9b", 0.1676, 0.8324, 0.8959], ["In", "3a", 0, 0, 0.627]], "relaxed_in": "r²SCAN", "starting_structure": "a guess, made by putting other elements into a known structure and scaling its cell"}, "ground_state": {"method": "r²SCAN", "program": "dft", "energy_above_hull_meV_per_atom": 12, "magnetic_order": "ferrimagnetic"}, "notes_on_the_results": {"notes": ["At In, a coarser mesh of k-points changes the gradient by 10%.", "By Löwdin's projections, In's p orbital along the axis of Vzz holds 0.93 electrons, and the two across it 0.94 each on average. These counts move charge from anions to cations, so they compare only between sites with like neighbours, and to about 0.03 electron. In our tests an imbalance of under 0.2 electron followed the gradient poorly.", "At Hf1, Hf2, Hf3, Fe1, Fe2, Fe3 and Fe4, a coarser mesh of k-points may change the gradient by up to a quarter, or by 0.04 × 10²¹ V/m² where it is small."]}, "run_times": {"this_property": ["r²SCAN single point with electric field gradients, 2 runs (12 atoms, spin-polarised): 56 s (500 k-points) and 3.0 min (1,323 k-points) on 16 vCPUs.", "r²SCAN single point (12 atoms, 512 k-points, spin-polarised): 78 s on 16 vCPUs (AMD EPYC).", "Together these used 85 vCPU-minutes."]}}